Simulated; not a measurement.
{"formula": "CeI2F", "space_group": "P6_3/mmc", "property": "band gap", "method": {"name": "HSE06, without phonons or spin–orbit coupling", "program": "dft", "known_error": "We have no test on such magnets, and in our tests on 44 magnetic insulators of 3d metals HSE06 missed the measured gap by 0.7 eV on average."}, "notes": ["Whether the gap is direct is judged in the zone of the magnetic cell, which is twice as large as the crystal's primitive cell and folds its bands.", "Spin–orbit coupling, which is left out, splits a partly filled f shell, and may change this gap markedly.", "The remaining notes are on the crystal's structure and ground state.", "r²SCAN leaves the 4f electron of trivalent Ce at the Fermi level, which can make an insulator a metal. A partly filled 4f shell has several states in r²SCAN, and a calculation can end in one that is up to 0.1 eV per atom above the lowest.", "r²SCAN+rVV10 can choose the wrong magnetic order, or give one to a crystal that really has none."], "caution": "The crystal's structure or ground state is in some doubt; see the notes after the results.", "values": {"band_gap_eV": 3.57, "gap_type": "direct", "least_direct_gap_eV": 3.57, "band_gap_with_spin_orbit_eV": null}, "structure": {"cell": {"a": 4.241, "c": 15.665}, "sites": [["Ce", "2b", 0, 0, 0.25], ["I", "4f", "1/3", "2/3", 0.6088], ["F", "2c", "1/3", "2/3", 0.25]], "relaxed_in": "r²SCAN+rVV10", "starting_structure": "a calculated one, made by putting other elements into a structure from the Materials Project or the Crystallography Open Database and relaxing it with the learned potential PET-OMat"}, "ground_state": {"method": "r²SCAN+rVV10", "program": "dft", "energy_above_hull_meV_per_atom": 0, "band_gap_eV": 0.93, "band_gap_with_spin_orbit_eV": 0.87, "magnetic_order": "antiferromagnetic", "kind_of_order_is_decided_in_this_method": false}, "notes_on_the_results": {"notes": ["HSE06 with spin–orbit coupling isn't set up here for magnets. The change that the coupling makes in r²SCAN+rVV10 would leave a gap of 3.52 eV, but what it does to this partly filled shell there needn't hold in HSE06.", "The remaining notes are on the crystal's structure and ground state.", "The magnetic order is undecided, since the states that were compared may fill their orbitals differently.", "In its magnetic order, a distortion shifts atoms by up to 0.04 Å, which is averaged out in the structure that is given."]}, "run_times": {"this_property": ["HSE06 single point with band energies (16 atoms, 18 k-points, bands at 7 k-points, spin-polarised): 12 min on 16 vCPUs (Intel Xeon)."]}}